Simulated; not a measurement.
{"series": "Dopants on 3.12% of the In sites of In₂O₃ (9.5×10²⁰ cm⁻³)", "what_changes": "the dopant", "about": "These values are gathered from the members' own records, and the series may have further members that aren't given here. A pair of members is compared in the methods that have both. The methods disagree on it if two put it in opposite orders, each by more than any stated margin, and it's otherwise too close to tell if one is within that margin. Signs are counted likewise. A percentage is null where the mean size is within the margin. Agreement between methods doesn't show that they're right.", "quantities": [{"quantity": "free electrons for each dopant, with holes negative", "methods_and_checks": ["Plane-wave PAW calculations in VASP 6.6.1 (our patched build) of ordered supercells with the undoped lattice, on r²SCAN's structures (with rVV10 in a layered host), with no spin–orbit coupling. Our own script unfolds their bands onto the host's."], "agreement": {"margin": 0.15, "all methods": {"on_each_pair's_order": {"agree": 264, "disagree": 0, "too_close_to_tell": 142}}, "LAK against r²SCAN": {"on_each_pair's_order": {"agree": 264, "disagree": 0, "too_close_to_tell": 142}, "mean_difference": -0.01, "mean_absolute_difference_as_percent_of_the_mean_size": 1.5}, "HSE06 against r²SCAN": {"on_each_pair's_order": {"agree": 236, "disagree": 0, "too_close_to_tell": 142}, "mean_difference": -0.0111, "mean_absolute_difference_as_percent_of_the_mean_size": 1.7}, "TASK against r²SCAN": {"on_each_pair's_order": {"agree": 239, "disagree": 0, "too_close_to_tell": 139}, "mean_difference": -0.015, "mean_absolute_difference_as_percent_of_the_mean_size": 2.5}}}, {"quantity": "the gap between the cell's own filled and empty bands, at the undoped lattice, in eV", "methods_and_checks": ["Plane-wave PAW calculations in VASP 6.6.1 (our patched build) of ordered supercells with the undoped lattice, on r²SCAN's structures (with rVV10 in a layered host), with no spin–orbit coupling. Our own script unfolds their bands onto the host's. It's over the k-points that were run, and counts the dopant's own bands. It's negative where they overlap, and isn't given where the carriers are clearly free or a band is partly filled. "], "agreement": {"margin": 0.01, "all methods": {"on_each_pair's_order": {"agree": 99, "disagree": 3, "too_close_to_tell": 3}}, "HSE06 against TASK": {"on_each_pair's_order": {"agree": 99, "disagree": 3, "too_close_to_tell": 3}, "mean_difference": 0.107, "mean_absolute_difference_as_percent_of_the_mean_size": 11.1}, "LAK against TASK": {"on_each_pair's_order": {"agree": 74, "disagree": 1, "too_close_to_tell": 3}, "mean_difference": -0.641, "mean_absolute_difference_as_percent_of_the_mean_size": 30.1}, "r²SCAN against TASK": {"on_each_pair's_order": {"agree": 64, "disagree": 0, "too_close_to_tell": 2}, "mean_difference": -0.926, "mean_absolute_difference_as_percent_of_the_mean_size": 40.5}}}, {"quantity": "the change in the gap between the host's band edges, at the undoped lattice, in eV", "methods_and_checks": ["Plane-wave PAW calculations in VASP 6.6.1 (our patched build) of ordered supercells with the undoped lattice, on r²SCAN's structures (with rVV10 in a layered host), with no spin–orbit coupling. Our own script unfolds their bands onto the host's. None of these functionals has the carriers' dynamical screening, which narrows a real doped crystal's gap, and only the hybrid has part of their exchange. The gap's narrowing by carriers missed our check: for Si in β-Ga₂O₃ and Zn in GaAs, HSE06 gave only about 12% of that inferred from measurements, and the meta-GGAs about 5%. For 11 isovalent dopants in tetrahedral hosts and In₂O₃, HSE06's change of gap, with the lattice free, always had the measured sign, and a median error of 0.02 eV, or 18% (15 to 34% in the meta-GGAs). It missed our check on the differences between one host's dopants. The array's shape matters. For 147 dopants in two shapes of cell, scaled to one concentration, r²SCAN's change of gap differed by a median of 0.012 eV (28% of it), and for one in ten by over 0.04 eV, or more than its own size. The edges are the host's own, at 0.19 of the way from Γ to H and at Γ, and each is the mean of any states that the dopant splits, at one k-point of the cell. Its own states, a split-off one or another valley may lie further into the gap."], "agreement": {"margin": 0.01, "all methods": {"on_each_pair's_order": {"agree": 264, "disagree": 38, "too_close_to_tell": 49}}, "TASK against r²SCAN": {"on_each_pair's_order": {"agree": 295, "disagree": 9, "too_close_to_tell": 47}, "mean_difference": -0.0358, "mean_absolute_difference_as_percent_of_the_mean_size": 38.1}, "HSE06 against r²SCAN": {"on_each_pair's_order": {"agree": 259, "disagree": 26, "too_close_to_tell": 40}, "mean_difference": -0.0676, "mean_absolute_difference_as_percent_of_the_mean_size": 72.2}, "LAK against r²SCAN": {"on_each_pair's_order": {"agree": 284, "disagree": 0, "too_close_to_tell": 41}, "mean_difference": -0.00146, "mean_absolute_difference_as_percent_of_the_mean_size": 8.1}}}, {"quantity": "the change in the gap once the lattice is free, in eV", "methods_and_checks": ["Plane-wave PAW calculations in VASP 6.6.1 (our patched build) of ordered supercells with the undoped lattice, on r²SCAN's structures (with rVV10 in a layered host), with no spin–orbit coupling. Our own script unfolds their bands onto the host's. None of these functionals has the carriers' dynamical screening, which narrows a real doped crystal's gap, and only the hybrid has part of their exchange. The gap's narrowing by carriers missed our check: for Si in β-Ga₂O₃ and Zn in GaAs, HSE06 gave only about 12% of that inferred from measurements, and the meta-GGAs about 5%. For 11 isovalent dopants in tetrahedral hosts and In₂O₃, HSE06's change of gap, with the lattice free, always had the measured sign, and a median error of 0.02 eV, or 18% (15 to 34% in the meta-GGAs). It missed our check on the differences between one host's dopants. The array's shape matters. For 147 dopants in two shapes of cell, scaled to one concentration, r²SCAN's change of gap differed by a median of 0.012 eV (28% of it), and for one in ten by over 0.04 eV, or more than its own size. The edges are the host's own, at 0.19 of the way from Γ to H and at Γ, and each is the mean of any states that the dopant splits, at one k-point of the cell. Its own states, a split-off one or another valley may lie further into the gap. To that is added the undoped host's change of gap, in r²SCAN, under the strain that would free the doped cell."], "agreement": {"margin": 0.01, "all methods": {"on_each_pair's_order": {"agree": 269, "disagree": 35, "too_close_to_tell": 47}}, "TASK against r²SCAN": {"on_each_pair's_order": {"agree": 297, "disagree": 13, "too_close_to_tell": 41}, "mean_difference": -0.0358, "mean_absolute_difference_as_percent_of_the_mean_size": 40.2}, "HSE06 against r²SCAN": {"on_each_pair's_order": {"agree": 265, "disagree": 29, "too_close_to_tell": 31}, "mean_difference": -0.0676, "mean_absolute_difference_as_percent_of_the_mean_size": 74.4}, "LAK against r²SCAN": {"on_each_pair's_order": {"agree": 284, "disagree": 0, "too_close_to_tell": 41}, "mean_difference": -0.0015, "mean_absolute_difference_as_percent_of_the_mean_size": 8.6}}}, {"quantity": "the lattice's mean linear strain over the dopants' density, in Å³", "methods_and_checks": [{"for": ["B", "Al", "Si", "P", "Sc", "Ti", "Cr", "Mn", "Ga", "Ge", "As", "Se", "Y", "Zr", "Nb", "Sn", "Sb", "Te", "La", "Lu", "Hf", "Ta", "W", "Re", "Tl", "Pb", "Bi"], "about": "r²SCAN in VASP 6.6.1 (our patched build): the stress of an ordered supercell, relaxed at the undoped lattice, over the host's stiffness. Against measured lattices, for 17 dopants in Si, Ge, diamond, GaAs, GaSb and two oxides, the median error in the strain over the dopants' density was 0.25 Å³, or 9%, with every sign right, which passed our check. In those oxides, Nb's in SrTiO₃ was 1% too large, and Sn's in In₂O₃ 37% too small. It has no layered host."}, {"for": ["V", "Mo", "Ce"], "about": "r²SCAN in VASP 6.6.1 (our patched build): the stress of an ordered supercell, relaxed at the undoped lattice, over the host's stiffness. Against measured lattices, for 17 dopants in Si, Ge, diamond, GaAs, GaSb and two oxides, the median error in the strain over the dopants' density was 0.25 Å³, or 9%, with every sign right, which passed our check. In those oxides, Nb's in SrTiO₃ was 1% too large, and Sn's in In₂O₃ 37% too small. It has no layered host. "}]}, {"quantity": "the scattering potential for electrons, in eV Å³", "methods_and_checks": ["Plane-wave PAW calculations in VASP 6.6.1 (our patched build) of ordered supercells with the undoped lattice, on r²SCAN's structures (with rVV10 in a layered host), with no spin–orbit coupling. Our own script unfolds their bands onto the host's. The array folds host states near the conduction edge onto each other, and the dopant's self-consistent potential mixes them. The scattering potential is the root-mean-square matrix element between those that first become nearly level, about 1.21 eV from the edge and 0.62 Å⁻¹ apart, times the cell's volume. Where a second band is nearly level at the same wavevector, the mean includes the element with it too, which may be zero by symmetry. In the Born approximation the rate of scattering between them goes as its square. It isn't a mobility, and says nothing of scattering between other states. It's left out where the dopant mixes them strongly with further levels. It hasn't been checked against measurements."], "agreement": {"margin": 10.0, "all methods": {"on_each_pair's_order": {"agree": 243, "disagree": 2, "too_close_to_tell": 101}}, "TASK against r²SCAN": {"on_each_pair's_order": {"agree": 209, "disagree": 2, "too_close_to_tell": 89}, "mean_difference": 10.4, "mean_absolute_difference_as_percent_of_the_mean_size": 23.5}, "HSE06 against r²SCAN": {"on_each_pair's_order": {"agree": 200, "disagree": 1, "too_close_to_tell": 75}, "mean_difference": 5.67, "mean_absolute_difference_as_percent_of_the_mean_size": 10.6}, "LAK against r²SCAN": {"on_each_pair's_order": {"agree": 212, "disagree": 0, "too_close_to_tell": 88}, "mean_difference": 0.6, "mean_absolute_difference_as_percent_of_the_mean_size": 2.7}}}, {"quantity": "the Fermi level's depth into the conduction band, in eV", "methods_and_checks": ["Plane-wave PAW calculations in VASP 6.6.1 (our patched build) of ordered supercells with the undoped lattice, on r²SCAN's structures (with rVV10 in a layered host), with no spin–orbit coupling. Our own script unfolds their bands onto the host's. The rise of the absorption edge, or of the Fermi level over the valence edge, missed our check: for 10 donors in oxides and GaN, HSE06's was always above the measured one, by a median of 0.24 eV, or 82%, and the meta-GGAs' by 0.23 to 0.29 eV. It had the right order in 39 of the 41 pairs of one lab's samples that differ by over 0.05 eV. Between two shapes of cell, for 120 donors and acceptors in r²SCAN, the dopant's effect on the Fermi level differed by a median of 0.006 eV (2% of its depth), and for one in ten by over 0.04 eV (9%). Its effect on the mass differed by under 4% of the mass for nine in ten."], "agreement": {"margin": 0.03, "all methods": {"on_each_pair's_order": {"agree": 95, "disagree": 0, "too_close_to_tell": 25}}, "LAK against r²SCAN": {"on_each_pair's_order": {"agree": 99, "disagree": 0, "too_close_to_tell": 21}, "mean_difference": -0.0471, "mean_absolute_difference_as_percent_of_the_mean_size": 3.9}, "HSE06 against r²SCAN": {"on_each_pair's_order": {"agree": 68, "disagree": 0, "too_close_to_tell": 23}, "mean_difference": 0.0476, "mean_absolute_difference_as_percent_of_the_mean_size": 3.7}, "TASK against r²SCAN": {"on_each_pair's_order": {"agree": 66, "disagree": 0, "too_close_to_tell": 25}, "mean_difference": -0.0845, "mean_absolute_difference_as_percent_of_the_mean_size": 7.4}}}, {"quantity": "the electrons' optical mass, in free electron masses", "methods_and_checks": ["Plane-wave PAW calculations in VASP 6.6.1 (our patched build) of ordered supercells with the undoped lattice, on r²SCAN's structures (with rVV10 in a layered host), with no spin–orbit coupling. Our own script unfolds their bands onto the host's. The masses missed our check against measured plasma energies: for 10 pairs of host and dopant, HSE06's median error was 32%, and the meta-GGAs' 19 to 34%. In HSE06, Mo in In₂O₃ got no mass, and counts as a miss. P in Ge was within 1%, Sn in In₂O₃ about 10% too light, C in GaAs 45% too heavy, and Nb in SrTiO₃ 65% too light. Two labs' masses for Al in ZnO themselves differ by a factor of 1.8. Between two shapes of cell, for 120 donors and acceptors in r²SCAN, the dopant's effect on the Fermi level differed by a median of 0.006 eV (2% of its depth), and for one in ten by over 0.04 eV (9%). Its effect on the mass differed by under 4% of the mass for nine in ten."], "agreement": {"margin": 0.04, "all methods": {"on_each_pair's_order": {"agree": 46, "disagree": 0, "too_close_to_tell": 59}}, "LAK against r²SCAN": {"on_each_pair's_order": {"agree": 49, "disagree": 0, "too_close_to_tell": 56}, "mean_difference": 0.0024, "mean_absolute_difference_as_percent_of_the_mean_size": 2.4}, "HSE06 against r²SCAN": {"on_each_pair's_order": {"agree": 40, "disagree": 0, "too_close_to_tell": 51}, "mean_difference": -0.0331, "mean_absolute_difference_as_percent_of_the_mean_size": 7.6}, "TASK against r²SCAN": {"on_each_pair's_order": {"agree": 33, "disagree": 0, "too_close_to_tell": 58}, "mean_difference": 0.00186, "mean_absolute_difference_as_percent_of_the_mean_size": 2.3}}}, {"quantity": "the electrons' optical mass over that of the undoped host's rigid bands with as many, less one, in %", "methods_and_checks": ["Plane-wave PAW calculations in VASP 6.6.1 (our patched build) of ordered supercells with the undoped lattice, on r²SCAN's structures (with rVV10 in a layered host), with no spin–orbit coupling. Our own script unfolds their bands onto the host's. Between two shapes of cell, for 120 donors and acceptors in r²SCAN, the dopant's effect on the Fermi level differed by a median of 0.006 eV (2% of its depth), and for one in ten by over 0.04 eV (9%). Its effect on the mass differed by under 4% of the mass for nine in ten."], "agreement": {"margin": 8.0, "all methods": {"on_each_pair's_order": {"agree": 17, "disagree": 0, "too_close_to_tell": 88}}, "LAK against r²SCAN": {"on_each_pair's_order": {"agree": 21, "disagree": 0, "too_close_to_tell": 84}, "mean_difference": 0.0, "mean_absolute_difference_as_percent_of_the_mean_size": null}, "HSE06 against r²SCAN": {"on_each_pair's_order": {"agree": 17, "disagree": 0, "too_close_to_tell": 74}, "mean_difference": -3.57, "mean_absolute_difference_as_percent_of_the_mean_size": null}, "TASK against r²SCAN": {"on_each_pair's_order": {"agree": 4, "disagree": 0, "too_close_to_tell": 87}, "mean_difference": -1.14, "mean_absolute_difference_as_percent_of_the_mean_size": null}}}, {"quantity": "the rise of the vertical absorption edge with electrons, at the undoped lattice, in eV", "methods_and_checks": ["Plane-wave PAW calculations in VASP 6.6.1 (our patched build) of ordered supercells with the undoped lattice, on r²SCAN's structures (with rVV10 in a layered host), with no spin–orbit coupling. Our own script unfolds their bands onto the host's. None of these functionals has the carriers' dynamical screening, which narrows a real doped crystal's gap, and only the hybrid has part of their exchange. The rise of the absorption edge, or of the Fermi level over the valence edge, missed our check: for 10 donors in oxides and GaN, HSE06's was always above the measured one, by a median of 0.24 eV, or 82%, and the meta-GGAs' by 0.23 to 0.29 eV. It had the right order in 39 of the 41 pairs of one lab's samples that differ by over 0.05 eV."], "agreement": {"margin": 0.03, "all methods": {"on_each_pair's_order": {"agree": 103, "disagree": 0, "too_close_to_tell": 17}}, "LAK against r²SCAN": {"on_each_pair's_order": {"agree": 104, "disagree": 0, "too_close_to_tell": 16}, "mean_difference": -0.0478, "mean_absolute_difference_as_percent_of_the_mean_size": 3.8}, "HSE06 against r²SCAN": {"on_each_pair's_order": {"agree": 75, "disagree": 0, "too_close_to_tell": 16}, "mean_difference": -0.077, "mean_absolute_difference_as_percent_of_the_mean_size": 5.7}, "TASK against r²SCAN": {"on_each_pair's_order": {"agree": 75, "disagree": 0, "too_close_to_tell": 16}, "mean_difference": -0.141, "mean_absolute_difference_as_percent_of_the_mean_size": 11.0}}}]}